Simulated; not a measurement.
{"step": "CH3NCH2* → CH3NCH* + H*", "face": "θ-CuAl₂(001)", "about": "Part of a network of reactions for the thermal atomic layer deposition of CuAl2 on itself. The slab was cut from the crystal at rev-vdW-DF2's lattice (a = 6.044, c = 4.870 Å), and is 7.1 Å thick, with its lowest 55% of atoms held and Al outermost. In rev-vdW-DF2 it had the lowest surface energy of 29 endings of 9 low-index faces that aren't polar, each in its smallest cell, at chemical potentials midway between those of the film's equilibria with its two neighbouring solids. In rev-vdW-DF2's tests of this slab with Cl, CO and an adatom, a finer k-mesh than the energies' moved an energy of adsorption by up to 0.07 eV (5.8%), a wider cell (where the site was the same) by 0.02 eV (1.8%), and more held layers by 0.10 eV (8.0%), where the percentages are of those energies' mean size. The film is taken to be this form of the crystal, though it may grow in another, or be amorphous.", "method": "Plane-wave PAW DFT in our DFT code. rev-vdW-DF2 made the structures and vibrations, from starts that learned potentials proposed, and r²SCAN+rVV10, optB88-vdW and RPBE are single points on those structures. optB88-vdW is close kin to rev-vdW-DF2, so their agreement shows little, and RPBE has no dispersion, so it binds large fragments too weakly. A star marks what is adsorbed. Each fragment is alone in its cell on a clean face, where a film that grows is crowded and rough. Energies are electronic, with no zero-point energy unless they say so. The slab is Al64Cu24, with its lowest 48 atoms held, in a cell of 1.46 nm² by 25 Å, with a dipole correction. Its k-mesh is 3×3 for structures and 3×3 for energies, which are extrapolated from a Gaussian smearing of 0.2 eV. Each energy had a search for lower electronic states. rev-vdW-DF2's also tested for a magnet, and the other methods have spin only where it found one. Wavenumbers are with the slab held still, so by the reduced mass the stretch of a bond to one of its atoms is too low, by up to about half where that atom is much the lighter. Reactants and products are each at their lowest found, and apart, from runs that aren't among those timed here. Free molecules and solids were relaxed in rev-vdW-DF2 too, in cells and meshes of their own, and each method has one cutoff for them and the slab. Atoms count as bonded within 1.22 times the sum of their covalent radii plus 0.1 Å, and hollows of different stacking aren't told apart.", "search": "The learned potential PET-MAD began 18 scans and 40 guesses with the bonds half made, and refined the lowest, which it also tried at 24 other places. Another learned potential climbed from 32 copies of the lowest tops. DFT tried 3 of the lowest paths, and a lower one may exist. Moves between sites and conformers are taken to be faster than the step. One calculator jumped between all these structures, which is the likely cause of any warning on its trajectory's energy.", "known_errors": ["Against 15 barriers of small molecules on Ru, Rh, Ir and NiAl, derived from measurements (three are those of functionals that match molecular beams, one of them RPBE), the mean absolute error was 0.41 eV (46% of the mean size) in rev-vdW-DF2, 0.50 (55%) in r²SCAN+rVV10, 0.35 (39%) in optB88-vdW and 0.16 (18%) in RPBE. On average rev-vdW-DF2 put the 7 from the gas 0.56 eV (77%) too low, the 5 splittings on the surface 0.29 eV (31%) too low and the 3 recombinations 0.28 eV (22%) too high. In rev-vdW-DF2, 29 differences between them of over 0.2 eV (0.87 on average) were 58% off, and 86% had the right sign. So rev-vdW-DF2 missed our pass mark (0.2 eV and 25%, with differences under 50% off and 85% right in sign). RPBE met it. Trends between faces are barely tested. No measured case had a halogen, a precursor or a large ligand, or was on Mo or a silicide.", "A random 162 steps were searched again on PET-MAD alone, about three times as hard and from another seed. In rev-vdW-DF2 its top was over 0.1 eV lower (about 14% of a typical barrier) in 24, and that much higher in 11. Only 10 of the lower ones were converged saddles that lead to the products, and those were at most 0.5 eV lower.", "As a test of the program alone, VASP made r²SCAN+rVV10 single points on the same structures for 1099 steps of smaller fragments without spin. Its barriers differed from our DFT code's by a mean 0.004 eV (0.6% of their mean size), and by at most 0.03."], "outcome": "The top is a saddle that was converged on DFT's forces, with a negative curvature along its mode. DFT relaxations from its two sides gave the structures before and after it. Those could stop at 0.05 eV/Å, so either may be a shelf and no true minimum.", "top_above_the_reactants_eV": {"rev-vdW-DF2": 1.25, "r²SCAN+rVV10": 1.33, "optB88-vdW": 1.22, "RPBE": 1.17, "range": "0.16 eV, 13% of their mean size (0.11 eV without RPBE)"}, "top_above_the_free_molecule_eV": {"rev-vdW-DF2": -1.14, "r²SCAN+rVV10": -1.34, "optB88-vdW": -1.23, "RPBE": -0.39, "range": "0.95 eV, 93% of their mean size (0.20 eV without RPBE)", "signs": "agree"}, "reaction_energy_eV": {"rev-vdW-DF2": 0.74, "r²SCAN+rVV10": 0.93, "optB88-vdW": 0.67, "RPBE": 0.66, "range": "0.27 eV, 36% of their mean size (0.26 eV without RPBE)", "signs": "agree"}, "rates": {"about": "By transition-state theory, at kT/h over the highest in free energy of the top and the two sides, with no tunnelling, diffusion or count of equivalent paths. Where two fragments meet, a constant is per site, and is to be multiplied by both coverages. The adsorbate's atoms vibrate harmonically on a rigid slab, with imaginary modes and those under 50 cm⁻¹ raised to that, which understates the entropy of what is loosely bound.", "°C": [200, 300, 400], "forward": {"rev-vdW-DF2_zero_point_change_to_the_top_eV": -0.16, "rev-vdW-DF2_prefactor_over_the_top_at_300_°C_per_s": "2.4e+13", "log10_rate_constant_per_s": {"rev-vdW-DF2": [1.7, 3.8, 5.3], "r²SCAN+rVV10": [0.8, 3.1, 4.7], "optB88-vdW": [2.0, 4.0, 5.5], "RPBE": [2.5, 4.5, 5.8], "range": [1.7, 1.4, 1.1], "range_without_RPBE": [1.2, 0.9, 0.8]}}, "backward": {"rev-vdW-DF2_zero_point_change_to_the_top_eV": 0.01, "rev-vdW-DF2_prefactor_over_the_top_at_300_°C_per_s": "5.6e+12", "log10_rate_constant_per_s": {"rev-vdW-DF2": [7.2, 8.2, 8.9], "r²SCAN+rVV10": [8.4, 9.2, 9.7], "optB88-vdW": [6.7, 7.8, 8.6], "RPBE": [7.2, 8.2, 8.9], "range": [1.7, 1.4, 1.1], "range_without_RPBE": [1.7, 1.4, 1.1]}}, "from_the_gas": {"about": "Of an ideal gas that is trapped at every collision, and then either leaves or takes this step, on 15 sites a nm².", "collisions_per_site_and_s_at_10_Pa": [12000.0, 11000.0, 10000.0], "log10_chance_per_collision": {"rev-vdW-DF2": [0.0, 0.0, 0.0], "r²SCAN+rVV10": [0.0, 0.0, 0.0], "optB88-vdW": [0.0, 0.0, 0.0], "RPBE": [-0.1, -0.5, -0.9], "range": [0.1, 0.5, 0.9], "range_without_RPBE": [0.0, 0.0, 0.0]}}}, "in_rev-vdW-DF2": {"apart": {"CH3NCH2*": "C to 1 Al; N to 2 Al", "CH3NCH*": "C to 2 Al; N to 1 Al", "H*": "H to 1 Al"}, "along_the_path": {"before": {"eV_against_the_top_on_the_structures_mesh": -1.07, "parting_C1–H2_Å": 1.11, "bonded": "C to 1 Al; N to 2 Al"}, "top": {"eV_against_the_top_on_the_structures_mesh": 0.0, "parting_C1–H2_Å": 1.69, "bonded": "C to 1 Al; H to 1 Al; N to 1 Al"}, "after": {"eV_against_the_top_on_the_structures_mesh": -0.14, "parting_C1–H2_Å": 2.72, "bonded": "C to 1 Al; H to 1 Al; N to 1 Al"}}, "at_the_top": {"bonds_to_the_slab_Å": {"C1–Al(s)": [2.03], "H2–Al(s)": [1.68], "N4–Al(s)": [1.93]}, "own_bonds_Å": {"C1–H3": 1.11, "C1–N4": 1.33, "N4–C5": 1.46, "C5–H6": 1.1, "C5–H7": 1.1, "C5–H8": 1.11}, "bader_charge_e": -1.61, "bader_charges_e": {"C1": -0.07, "H2": -0.54, "H3": 0.03, "N4": -1.38, "C5": 0.32, "H6": 0.01, "H7": 0.01, "H8": 0.01}, "work_function_eV": {"clean": 4.06, "with_it": 3.76}, "largest_move_of_a_slab_atom_Å": 0.46, "wavenumbers_cm-1": "462i 75 155 176 209 258 362 387 619 707 855 978 1081 1106 1257 1303 1397 1430 1433 1498 2873 2919 2964 3011", "structure_Å": "C1 0.00 0.00 1.82; H2 1.60 -0.42 1.48; H3 0.39 0.42 2.77; N4 -0.64 -1.17 1.91; C5 -0.42 -1.98 3.11; H6 -0.49 -1.36 4.02; H7 -1.16 -2.79 3.16; H8 0.60 -2.42 3.07; Al(s) -0.31 1.13 0.16; Al(s) 2.21 -1.21 0.12; Al(s) -1.19 -1.97 0.25"}}, "notes": ["No barrier was sought between the gas and its adsorbed state."], "run_times": ["a search for a fragment's poses with the learned potential PET-MAD (96 atoms): 523 s on 16 vCPUs (AMD EPYC).", "a search for a step's saddles with the learned potential PET-MAD (96 atoms): 667 s on 16 vCPUs (AMD EPYC).", "rev-vdW-DF2 search for a saddle and its ends in our DFT code, with the learned potential PET-MAD choosing the steps (96 atoms): 1,688 s on 16 vCPUs (AMD EPYC).", "rev-vdW-DF2 relaxation of a slab in our DFT code (88 atoms): 45 s on 16 vCPUs (AMD EPYC).", "rev-vdW-DF2 single point on a slab in our DFT code, with a search for lower electronic states, 3 runs (88 to 96 atoms): 29 to 248 s each on 16 vCPUs (AMD EPYC).", "r²SCAN+rVV10 single point on a slab in our DFT code, with a search for lower electronic states, 2 runs (88 to 96 atoms): 112 to 171 s each on 16 vCPUs (AMD EPYC).", "optB88-vdW single point on a slab in our DFT code, with a search for lower electronic states, 2 runs (88 to 96 atoms): 32 to 70 s each on 16 vCPUs (AMD EPYC).", "RPBE single point on a slab in our DFT code, with a search for lower electronic states, 2 runs (88 to 96 atoms): 34 to 62 s each on 16 vCPUs (AMD EPYC).", "searches for saddles and their ends with a learned potential, and not DFT (96 atoms): 20 s on one shared H100.", "rev-vdW-DF2 force constants of an adsorbate by finite differences in our DFT code, 2 runs (96 atoms): 776 to 807 s each on 16 vCPUs (AMD EPYC)."]}